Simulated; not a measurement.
{"formula": "Se2O2F2", "space_group": "C2", "property": "spin–orbit splittings at the band edges", "method": {"name": "r²SCAN with spin–orbit coupling", "program": "dft", "known_error": "In our tests on 11 semiconductors with no atom heavier than tellurium, r²SCAN's split-off energies were typically 5% under the measured ones (in Carrier and Wei, arXiv:cond-mat/0403409), while its gaps are usually too narrow, and its spin splittings have had only one test against measurement (Sakano et al., arXiv:1205.3005)."}, "notes": ["The bands, and so the gap, were made self-consistent with spin–orbit coupling, with no atom moved.", "Coordinates of k are in the reciprocal axes of the conventional cell.", "The remaining notes are on the crystal's structure and ground state.", "The gap in r²SCAN+rVV10 is typically 20 to 30% too narrow, by our tests."], "structure": {"cell": {"a": 7.662, "b": 4.371, "c": 6.544, "beta": 121.02}, "sites": [["Se", "4c", 0.1921, 0, 0.1719], ["O", "4c", 0.2331, 0.3478, 0.1058], ["F", "4c", 0.1096, 0.1377, 0.3673]], "relaxed_in": "r²SCAN+rVV10", "starting_structure": "a calculated one from the Alexandria database"}, "values": {"r²SCAN_gap_without_the_coupling_eV": 1.67, "r²SCAN_gap_with_the_coupling_eV": 1.66, "valence_top_at": "zone-boundary point k = (1, 0, −0.5)", "conduction_bottom_at": "near k = (1, 0.17, −0.5)", "valence_spin_splitting_meV": 0, "valence_spin_splitting_coefficient_α_eV_Å": 0.09, "conduction_spin_splitting_meV": 30}, "ground_state": {"method": "r²SCAN+rVV10", "program": "dft", "energy_above_hull_meV_per_atom": 122, "magnetic_order": "none"}, "notes_on_the_results": {"notes": ["Without the coupling, neither edge is a threefold level that lies clear of the other bands, so no split-off energy is given.", "Spins at the valence edge: the band's two branches lie within 1 meV of each other. Near the zone-boundary point k = (1, 0, −0.5) they part by 2αk, with a linear coefficient α of 0.09 eV Å roughly along [1 0 0], under 0.05 along [0 1 0], and next to nothing at right angles to both. The spins mix Rashba's pattern with a radial one. Their component along any one axis makes up at most 89% of their squared length, with each direction of k weighted by its splitting squared. Rashba's pattern makes up 23% of the spins' squared length, with the same weights.", "Spins at the conduction edge: the band's two branches lie 30 meV apart, with their spins along [0 1 0]. The edge is a valley away from the k-points at which time reversal makes them meet, so it has no linear coefficient. Of such points the band comes nearest to the edge at the zone-boundary point k = (1, 0, −0.5), 10 meV higher, near which its branches part by 2αk, with α of 0.11 eV Å roughly along [3 0 1], 0.06 along [0 1 0], and next to nothing at right angles to both."]}, "run_times": {"this_property": ["r²SCAN single point, 2 runs (6 atoms): 7 s (96 k-points) and 14 s (450 k-points) on 4 vCPUs (AMD EPYC).", "r²SCAN single point with band energies, 2 runs (6 atoms, 96 k-points): 7 s (bands at 5 k-points) and 15 s (bands at 165 k-points) on 4 vCPUs (AMD EPYC).", "r²SCAN+SOC single point with band energies (6 atoms, 96 k-points, with a search for the band edges over many further k-points): 15 s on 16 vCPUs (AMD EPYC).", "Together these used 6.9 vCPU-minutes."]}}